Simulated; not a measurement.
{"material": "amorphous SiO₂/largely crystalline HfO₂ with an oxide layer of 75% Nb and 25% Te", "family": "dipole layers between amorphous silica and largely crystalline hafnia", "design": {"dopant": "Te", "codopant": "Nb", "share": 75}, "added_cations_1e14_per_cm2": {"Nb": 5.44, "Te": 1.81}, "method": "Learned potentials made this structure. NEP89 quenched the two films, and PET-MAD relaxed them, and then, with every mass set to 25 u, melted the middle of the stack at 5000 K, held it at 3200 K for 4.5 ps, cooled it to 1400 K in 9 ps and then to 100 K, and relaxed it. r²SCAN at 500 eV (PAW, Γ point, dipole correction) then relaxed it for up to 12 steps, towards 0.12 eV/Å. Atoms tagged 0 stayed where the potentials put them, and those tagged 2 moved as one body. The undoped stacks' and crystalline oxides' values were calculated beforehand in the DFT code, with the same PAW files. A threshold shift is the vacuum step of a blank, which is the same stack with a layer of HfO₂, less this stack's.", "check_against_measurements": "This method missed its check: for six elements, differences between mean shifts were 0.32 V off, where 0.25 was allowed and predicting no change gives 0.44. That supports a large change's direction, and not its size. The other quantities are unchecked. No measured shift was compared for Nb. No measured shift was compared for Te.", "limits": "There is no silicon channel, gate metal or fixed charge, and the layer was put at the interface by hand. The potentials have no explicit long-range electrostatics. PET-MAD's energies favour large dipoles more than r²SCAN's do, so it probably exaggerates differences between layers. The slab's free faces can set its gap. The melt's height is fixed by an assumed volume for each oxide, which the added thickness mostly repeats.", "note": "This is one small glass. Its step scatters from glass to glass by 0.6 to 1.2 V, depending on the layer, so only the mean of many is a prediction. A state's shares are as the DFT code divides it among the atoms, and another division would give other shares.", "zero_of_the_shifts": "The blank only adds HfO₂ to HfO₂, which should shift nothing, yet its vacuum step lies 0.26 ± 0.05 V from that of the stack with no layer, for an unknown cause. So the zero of these shifts is unsure by about that much, and those from the blank were mostly more negative than the measured ones.", "threshold_shift_of_all_cells_V": {"mean": -0.487, "standard_error": 0.064, "cells": 126, "mean_from_the_stack_with_no_layer": -0.21}, "r2SCAN": {"vacuum_step_hafnia_less_silica_eV": -1.312, "slab_gap_eV": 3.676, "highest_filled_state_shares": {"Si": 0.01, "O": 0.88, "Hf": 0.02, "Nb": 0.02, "Te": 0.07}, "lowest_empty_state_shares": {"Si": 0.0, "O": 0.31, "Hf": 0.06, "Nb": 0.58, "Te": 0.04}, "threshold_shift_V": -0.54, "largest_force_left_eV_per_angstrom": 0.351, "dopants": {"Nb": {"effective_coordination_number": 4.64, "oxygen_bond_angstrom": 1.917, "share_of_its_oxygens_on_Si": 0.15, "share_of_its_oxygens_on_Hf": 0.46}, "Te": {"effective_coordination_number": 3.2, "oxygen_bond_angstrom": 1.921, "share_of_its_oxygens_on_Si": 0.29, "share_of_its_oxygens_on_Hf": 0.0}}, "Si_O_Si_bridges": 45, "oxygens_on_one_Si": 6, "O_O_bonds": 0}, "structure_from_the_learned_potentials": {"cell_angstrom": [10.5, 10.5, 30.0], "elements": "Si Si Si O O O O O Si O O O O O O O O O Si O Si O O O Si O O O O O Si O Si O O Si Si O Si Si Si O O O Si O O O Si O O Si O Si Si O O O O O O O O Si O O O Si Si O Si Si Hf O O Hf Hf O Hf O O O O O O Hf O Hf O Hf Hf O O Hf Hf O O O O Hf O O Hf O O O O Hf Hf Hf O Hf O O O O O Hf O O O O O Hf O Hf Hf O Hf O O O Hf O Hf O O O O O Hf O O O Nb Nb O O Te O Te O O Nb O O O O O O O Nb O O Nb O O O O O Nb", "tags": "101000110010010110110100101010110101100011110110011011010001100101011000122122212221121222221212122211121121112211112121112121221111222221211121111111111111111111111111111", "positions_angstrom": [[4.783, 8.265, 11.504], [5.356, 6.507, 6.037], [5.449, 1.806, 9.37], [4.18, 5.397, 5.876], [1.628, 4.806, 5.804], [1.114, 8.47, 7.971], [4.998, 2.954, 10.43], [4.477, 4.214, 12.756], [8.049, 5.33, 6.248], [6.78, 2.412, 8.701], [9.36, 9.622, 12.374], [6.089, 2.103, 6.184], [2.906, 4.525, 8.1], [1.73, 2.559, 13.434], [0.042, 10.028, 6.172], [6.911, 3.802, 12.146], [5.024, 6.864, 12.323], [6.75, 5.894, 5.443], [2.794, 5.618, 9.319], [5.529, 9.464, 12.294], [1.043, 8.726, 6.378], [5.386, 8.068, 10.008], [2.514, 9.02, 5.819], [9.442, 9.755, 8.505], [0.336, 1.788, 9.686], [4.476, 9.098, 7.723], [3.187, 8.533, 11.442], [7.927, 3.803, 6.757], [1.787, 10.358, 12.697], [8.487, 1.21, 6.954], [0.151, 4.623, 10.543], [1.502, 1.5, 10.814], [0.017, 8.71, 9.128], [10.499, 4.354, 12.096], [3.513, 2.834, 6.163], [1.267, 1.37, 12.435], [9.096, 0.645, 11.862], [0.571, 7.324, 5.718], [4.574, 1.642, 6.536], [4.758, 7.742, 8.557], [5.404, 3.151, 12.0], [9.486, 1.129, 10.356], [5.713, 0.487, 10.266], [5.233, 1.658, 12.631], [0.358, 5.767, 6.157], [0.403, 3.364, 9.587], [0.833, 9.19, 10.449], [5.62, 6.753, 7.619], [9.351, 6.058, 8.683], [1.358, 5.658, 10.105], [9.174, 5.084, 9.95], [4.083, 9.208, 6.142], [3.833, 5.355, 10.539], [1.55, 6.715, 13.762], [9.804, 0.37, 7.376], [9.621, 7.441, 9.465], [4.896, 7.964, 5.417], [0.142, 5.61, 7.778], [4.504, 1.344, 8.141], [7.536, 0.859, 12.102], [9.427, 7.463, 14.595], [0.369, 1.413, 8.081], [4.37, 0.25, 5.718], [3.978, 5.605, 12.125], [9.456, 5.36, 5.422], [0.962, 7.862, 12.768], [3.315, 7.041, 8.723], [1.674, 8.987, 11.821], [6.004, 0.441, 11.863], [8.207, 6.273, 7.569], [3.06, 4.377, 6.476], [7.349, 2.369, 7.165], [6.213, 7.465, 19.083], [9.959, 5.016, 24.526], [6.463, 7.823, 24.582], [8.268, 10.178, 20.49], [1.213, 8.974, 24.151], [9.961, 10.266, 24.528], [8.21, 3.723, 24.155], [9.594, 8.681, 20.272], [1.211, 7.504, 22.76], [1.21, 4.979, 22.568], [2.96, 5.016, 24.522], [10.109, 8.638, 17.508], [7.049, 2.449, 17.018], [2.961, 1.14, 23.052], [3.011, 5.992, 21.035], [8.213, 8.973, 24.155], [6.458, 2.573, 24.583], [6.46, 1.137, 23.057], [1.21, 3.724, 24.15], [8.209, 2.252, 22.769], [9.716, 1.264, 17.359], [2.962, 6.39, 23.052], [8.05, 4.95, 20.451], [4.719, 10.229, 22.57], [6.565, 8.956, 20.463], [2.962, 7.826, 24.578], [4.716, 4.98, 22.57], [4.711, 3.724, 24.152], [0.702, 5.473, 14.371], [2.18, 7.486, 15.036], [1.339, 8.937, 20.699], [8.212, 7.503, 22.766], [8.035, 6.403, 19.011], [2.82, 3.808, 19.769], [8.21, 4.976, 22.572], [0.639, 10.259, 17.129], [9.887, 7.206, 18.809], [1.276, 1.671, 20.196], [4.714, 7.504, 22.764], [9.959, 1.138, 23.055], [3.233, 8.898, 20.807], [9.88, 5.941, 20.912], [6.106, 10.42, 16.467], [6.392, 6.206, 20.889], [8.21, 10.227, 22.572], [6.528, 2.318, 19.174], [6.46, 5.014, 24.529], [7.669, 0.475, 18.726], [0.157, 5.29, 18.32], [5.027, 3.606, 18.558], [1.209, 10.229, 22.568], [10.186, 3.327, 17.987], [9.964, 7.825, 24.578], [4.759, 10.139, 20.431], [4.715, 8.974, 24.153], [1.209, 2.253, 22.761], [1.282, 5.204, 20.309], [10.134, 1.538, 12.785], [6.492, 1.015, 20.918], [1.254, 7.239, 19.627], [6.462, 6.387, 23.056], [4.712, 2.254, 22.763], [9.96, 6.388, 23.054], [6.462, 10.264, 24.531], [2.962, 10.266, 24.521], [6.881, 5.746, 14.48], [2.959, 2.576, 24.576], [0.255, 9.908, 15.189], [4.621, 4.878, 20.324], [3.016, 1.105, 20.976], [9.961, 2.575, 24.58], [9.934, 0.945, 20.953], [6.234, 7.413, 15.397], [9.271, 9.183, 14.283], [4.734, 6.228, 18.869], [0.123, 3.346, 15.907], [7.936, 5.18, 13.037], [1.505, 2.196, 18.178], [3.327, 7.025, 16.497], [8.362, 3.469, 19.012], [3.832, 1.697, 16.641], [7.793, 0.842, 16.751], [8.791, 3.867, 14.075], [2.627, 5.953, 12.859], [6.388, 3.706, 20.648], [4.543, 8.511, 15.981], [4.609, 6.1, 15.501], [0.24, 3.407, 20.069], [1.165, 10.322, 19.29], [4.388, 10.366, 17.217], [7.132, 8.595, 14.384], [2.82, 4.536, 16.871], [0.242, 3.687, 14.111], [4.821, 9.026, 18.612], [8.343, 0.306, 15.065], [4.795, 0.996, 18.867], [2.586, 9.833, 16.974], [6.867, 7.557, 17.091], [3.32, 3.119, 17.788]]}, "structure_after_r2SCAN": {"cell_angstrom": [10.5, 10.5, 30.0], "elements": "Si Si Si O O O O O Si O O O O O O O O O Si O Si O O O Si O O O O O Si O Si O O Si Si O Si Si Si O O O Si O O O Si O O Si O Si Si O O O O O O O O Si O O O Si Si O Si Si Hf O O Hf Hf O Hf O O O O O O Hf O Hf O Hf Hf O O Hf Hf O O O O Hf O O Hf O O O O Hf Hf Hf O Hf O O O O O Hf O O O O O Hf O Hf Hf O Hf O O O Hf O Hf O O O O O Hf O O O Nb Nb O O Te O Te O O Nb O O O O O O O Nb O O Nb O O O O O Nb", "tags": "101000110010010110110100101010110101100011110110011011010001100101011000122122212221121222221212122211121121112211112121112121221111222221211121111111111111111111111111111", "positions_angstrom": [[4.816, 8.181, 11.503], [5.356, 6.507, 6.037], [5.466, 1.754, 9.367], [4.18, 5.397, 5.876], [1.628, 4.806, 5.804], [1.114, 8.47, 7.971], [4.938, 2.849, 10.427], [4.559, 4.126, 12.718], [8.049, 5.33, 6.248], [6.78, 2.412, 8.701], [9.337, 9.482, 12.151], [6.089, 2.103, 6.184], [2.906, 4.525, 8.1], [1.802, 2.406, 13.353], [0.042, 10.028, 6.172], [6.982, 3.583, 12.019], [5.018, 6.789, 12.353], [6.75, 5.894, 5.443], [2.839, 5.608, 9.314], [5.583, 9.371, 12.282], [1.043, 8.726, 6.378], [5.418, 8.001, 10.007], [2.514, 9.02, 5.819], [9.442, 9.755, 8.505], [0.369, 1.764, 9.682], [4.476, 9.098, 7.723], [3.226, 8.45, 11.411], [7.927, 3.803, 6.757], [1.794, 10.201, 12.705], [8.487, 1.21, 6.954], [0.232, 4.608, 10.505], [1.523, 1.351, 10.777], [0.017, 8.71, 9.128], [10.583, 4.311, 12.055], [3.513, 2.834, 6.163], [1.308, 1.211, 12.392], [9.103, 0.566, 11.813], [0.571, 7.324, 5.718], [4.574, 1.642, 6.536], [4.758, 7.742, 8.557], [5.463, 3.035, 11.971], [9.49, 1.16, 10.343], [5.766, 0.414, 10.228], [5.235, 1.544, 12.606], [0.358, 5.767, 6.157], [0.559, 3.335, 9.6], [0.875, 9.154, 10.422], [5.62, 6.753, 7.619], [9.351, 6.058, 8.683], [1.408, 5.676, 10.093], [9.245, 5.035, 9.918], [4.083, 9.208, 6.142], [3.933, 5.311, 10.473], [1.527, 6.485, 13.595], [9.804, 0.37, 7.376], [9.612, 7.441, 9.464], [4.896, 7.964, 5.417], [0.142, 5.61, 7.778], [4.504, 1.344, 8.141], [7.557, 0.766, 12.088], [9.204, 6.797, 13.672], [0.369, 1.413, 8.081], [4.37, 0.25, 5.718], [4.034, 5.486, 12.073], [9.456, 5.36, 5.422], [0.966, 7.678, 12.624], [3.315, 7.041, 8.723], [1.706, 8.86, 11.776], [6.027, 0.358, 11.833], [8.207, 6.273, 7.569], [3.06, 4.377, 6.476], [7.349, 2.369, 7.165], [6.189, 6.747, 18.86], [9.955, 4.262, 24.294], [6.458, 7.069, 24.35], [8.25, 9.479, 20.241], [1.209, 8.22, 23.919], [9.957, 9.512, 24.296], [8.206, 2.97, 23.923], [9.564, 7.966, 20.047], [1.207, 6.751, 22.528], [1.205, 4.226, 22.336], [2.956, 4.263, 24.29], [10.137, 7.873, 17.306], [7.08, 1.845, 16.761], [2.957, 0.387, 22.82], [3.014, 5.258, 20.808], [8.209, 8.22, 23.923], [6.454, 1.82, 24.351], [6.456, 0.384, 22.825], [1.206, 2.971, 23.918], [8.204, 1.499, 22.537], [9.754, 0.584, 17.047], [2.958, 5.637, 22.82], [8.042, 4.234, 20.224], [4.715, 9.476, 22.338], [6.557, 8.25, 20.208], [2.958, 7.073, 24.346], [4.712, 4.227, 22.338], [4.707, 2.97, 23.92], [0.79, 5.271, 14.4], [2.201, 7.316, 14.81], [1.329, 8.214, 20.483], [8.208, 6.75, 22.534], [8.008, 5.678, 18.767], [2.819, 3.092, 19.537], [8.206, 4.223, 22.34], [0.611, 9.518, 16.94], [9.864, 6.472, 18.634], [1.264, 0.945, 19.973], [4.71, 6.751, 22.532], [9.955, 0.384, 22.823], [3.219, 8.172, 20.576], [9.863, 5.227, 20.682], [6.173, 9.768, 16.33], [6.386, 5.483, 20.663], [8.206, 9.474, 22.34], [6.54, 1.623, 18.954], [6.456, 4.261, 24.297], [7.737, -0.159, 18.476], [0.156, 4.581, 18.144], [5.037, 2.902, 18.342], [1.205, 9.476, 22.336], [10.191, 2.644, 17.784], [9.96, 7.072, 24.346], [4.743, 9.412, 20.192], [4.711, 8.22, 23.921], [1.205, 1.499, 22.529], [1.281, 4.484, 20.092], [10.18, 1.372, 12.774], [6.495, 0.289, 20.682], [1.241, 6.52, 19.436], [6.458, 5.634, 22.824], [4.708, 1.501, 22.531], [9.956, 5.635, 22.822], [6.457, 9.51, 24.299], [2.958, 9.513, 24.289], [6.841, 5.36, 14.237], [2.955, 1.823, 24.344], [0.008, 9.087, 15.01], [4.626, 4.161, 20.093], [3.001, 0.357, 20.735], [9.957, 1.822, 24.348], [9.927, 0.219, 20.724], [6.165, 6.894, 15.182], [9.108, 8.645, 13.882], [4.717, 5.525, 18.665], [0.077, 2.919, 15.746], [8.055, 5.058, 12.821], [1.496, 1.486, 17.955], [3.254, 6.727, 16.268], [8.374, 2.764, 18.806], [3.839, 1.013, 16.398], [7.83, 0.263, 16.451], [8.88, 3.77, 13.922], [2.603, 5.74, 12.693], [6.398, 2.979, 20.439], [4.524, 8.082, 15.707], [4.478, 5.691, 15.29], [0.249, 2.685, 19.869], [1.112, 9.6, 19.053], [4.419, 9.773, 16.986], [7.172, 8.127, 14.274], [2.786, 3.827, 16.675], [0.289, 3.499, 14.024], [4.789, 8.333, 18.368], [8.288, -0.152, 14.702], [4.791, 0.313, 18.662], [2.57, 9.118, 16.804], [6.803, 6.9, 16.869], [3.302, 2.45, 17.579]]}, "run_times": ["melt and quench of 2 cells with the learned potential PET-MAD, 64 runs (171 atoms): 3,088 to 7,959 s each on 4 vCPUs (AMD EPYC, Intel Xeon).", "r²SCAN relaxation, 128 runs (171 atoms): 127 to 1,144 s each on 16 vCPUs (AMD EPYC, Intel Xeon).", "HSE06 single point, 4 runs (171 atoms): 452 to 833 s each on 16 vCPUs (AMD EPYC, Intel Xeon)."]}